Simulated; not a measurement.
{"formula": "CaInNbO5", "space_group": "C2/c", "property": "large polarons", "method": {"name": "r²SCAN, by Fröhlich's model and Feynman's solution of it, from the band masses, the Born charges and the vibrations at Γ", "program": "dft", "known_error": "In our tests on six simple semiconductors and halides, the electrons' coupling lay within 20% of the value that follows from measurements in five (listed by Devreese, arXiv:cond-mat/0004497) and was half of it in CuCl (whose measured phonon we took from memory), and holes, edges of d or f bands and compounds of Pb, Bi or Po weren't tested."}, "notes": ["Spin–orbit coupling is left out. Where an edge is made of the levels of In, other than s levels, it can change that carrier's mass severalfold, and the other values change with the mass.", "Masses are in electron masses, at the polar phonons' energy from each band edge, and α is the Fröhlich coupling. The model leaves out short-range forces, which can trap a carrier whatever its α.", "Here k is in the reciprocal vectors of the cell that is given.", "The remaining notes are on the crystal's structure and ground state.", "In a wide-gap oxide of Ti, V, Nb, Ta, Mo or W, the gap in r²SCAN is typically 0 to 15% below the measured edge of absorption, by our tests."], "caution": "Some of these results are doubtful; see the notes after them.", "structure": {"cell": {"a": 7.721, "b": 9.15, "c": 7.783, "beta": 118.81}, "sites": [["Ca", "4e", 0, 0.3047, 0.25], ["In", "4e", 0, 0.663, 0.25], ["Nb", "4a", 0, 0, 0], ["O", "4e", 0, 0.0415, 0.25], ["O", "8f", 0.0144, 0.2178, 0.5366], ["O", "8f", 0.2092, 0.498, 0.8632]], "relaxed_in": "r²SCAN", "starting_structure": "a guess, made by putting other elements into a known structure and scaling its cell"}, "values": {"electron_frohlich_coupling": null, "electron_polaron_binding_meV": null, "electron_polaron_mass_m_e": null, "hole_frohlich_coupling": null, "hole_polaron_binding_meV": null, "hole_polaron_mass_m_e": null, "mean_longitudinal_polar_phonon_meV": null}, "ground_state": {"method": "r²SCAN", "program": "dft", "energy_above_hull_meV_per_atom": 144, "magnetic_order": "none"}, "notes_on_the_results": {"notes": ["A vibration at Γ is imaginary, at 116i cm⁻¹, so the crystal would distort. That vibration's kinetic energy is 66% Nb and 26% O.", "ε∞ is 4.13. What follows is for the undistorted crystal, and leaves out any vibration that stays imaginary with the long wave's own field. By the others, 1/ε∞ − 1/ε₀, as a mean over directions, is 0.290, which is over 1/ε∞, as it can be only in an unstable crystal. The longitudinal polar modes that screen most lie between 3 and 95 meV. One mean stands for them only roughly. Of all this, only ε∞ counts as a value.", "Electrons, at Γ: the conductivity mass is 0.58, and α uses ⟨√m⟩² = 0.60. Summed over the polar modes, α is 5.95, and with a mean phonon of 30 meV the length √(ħ/2mω) is 14.5 Å. The polaron is bound by 201 meV, and its mass is 4.6. The polaron's binding and mass are unsure, since so strongly coupled a carrier may well trap itself and hop, which a large polaron's model doesn't describe. None of these numbers for the electrons counts as a value, since the crystal would distort.", "Holes, at a point near k = (0.51, 0.03, −0.05): the conductivity mass is 4.0, and α uses ⟨√m⟩² = 5.5. Summed over the polar modes, α is 18.24, and with a mean phonon of 29 meV the length √(ħ/2mω) is 4.9 Å. The polaron is bound by 1110 meV, and its mass is 30000. With the band's anisotropy, the coupling is taken to add to the polaron's mass as α = 25.30 would in a round band. By direction and band, the masses run from about 1.7 to 88 or more, so one mass stands for them only roughly. The polaron's binding and mass are unsure, since so strongly coupled a carrier may well trap itself and hop, which a large polaron's model doesn't describe. None of these numbers for the holes counts as a value, since the crystal would distort.", "The remaining notes are on the crystal's structure and ground state.", "The crystal's relaxation moved far from the starting structure."]}, "run_times": {"this_property": ["r²SCAN DFPT Γ-point phonons, permittivity and Born charges with their ground state (16 atoms, 36 k-points, further k-points of its own for the field's response): 42 s on 16 vCPUs (Intel Xeon).", "r²SCAN single point with band energies, 2 runs (16 atoms, 36 k-points): 10 s (bands at 105 k-points) and 24 s (bands at 393 k-points) on 16 vCPUs (Intel Xeon).", "r²SCAN single point with band energies (16 atoms, 36 k-points, bands at 1 k-point): 9 s on 4 vCPUs (Intel Xeon).", "Together these used 21 vCPU-minutes."]}}